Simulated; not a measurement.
{"formula": "Ca2Ge", "space_group": "Pnma", "property": "surface energy and band edges", "of": {"face": "(1 0 0)", "termination": "Ca, with Ca at 1.32 Å beneath it as cut"}, "method": {"name": "r²SCAN on a slab, with HSE06 for the band edges that are marked so", "program": "dft", "known_error": "In our tests on ten faces, ionisation energies were on average 0.4 eV off in HSE06 and 0.8 in r²SCAN, and up to 1.1 and 1.7 too low (MgO), and seven faces' affinities 0.3 and 0.4 eV off on average, and up to 0.9 and 1.2; the surface energy is untested."}, "notes": ["The band edges are the crystal's own, and leave out the face's states in the gap.", "The cut isn't flat, but goes round some atoms.", "The slab is bare and stoichiometric. A learned potential (PET-OMat) chose its cut and starting positions, from which r²SCAN relaxed it, with its middle held. A reconstruction may have been missed."], "structure": {"cell": {"a": 7.654, "b": 4.832, "c": 9.015}, "sites": [["Ca", "4c", 0.0188, 0.25, 0.1768], ["Ca", "4c", 0.1531, 0.25, 0.5757], ["Ge", "4c", 0.2536, 0.25, 0.8966]], "relaxed_in": "r²SCAN", "starting_structure": "a calculated one from the Materials Project", "slab": {"atoms": 36, "thickness_A": 23.0, "surface_cell": {"a": 4.83, "b": 9.01, "gamma": 90.0}}}, "values": {"surface_energy_J_per_m2": 0.86, "ionisation_energy_eV": 2.42, "electron_affinity_eV": 1.82, "ionisation_energy_hse06_eV": 2.46, "electron_affinity_hse06_eV": 1.72, "gap_at_face_eV": 0.3, "empty_surface_states_below_conduction_bottom_eV": 0.31, "tensile_surface_stress_averaged_over_directions_N_per_m": 0.5, "outer_atoms_move_out_from_slab_middle_A": {"Ca": -0.53}}, "ground_state": {"method": "r²SCAN", "program": "dft", "energy_above_hull_meV_per_atom": 0, "magnetic_order": "none"}, "notes_on_the_results": {"notes": ["The cut breaks 9.2 Ca–Ge (3.07 to 3.10 Å) bonds per nm², besides 18.4 Ca–Ca (3.60 to 3.74 Å) and 9.2 Ca–Ge (3.58 Å) contacts, for the two new faces together.", "Another cut of this face gives 0.74 J/m².", "The remaining notes are on the crystal's structure and ground state.", "At its size, the gap in r²SCAN is typically 20 to 40% too narrow, by our tests, and can be under half the real one."]}, "run_times": {"this_property": ["The learned potential PET-OMat, first guess at the structure, which DFT may not use (12 atoms): 11 s on 4 vCPUs (Intel Xeon).", "The learned potential PET-OMat, screening and relaxations of candidate slabs, 3 runs (at most 128 atoms): from 44 s (1 face) to 4.7 min (13 faces) on 16 vCPUs, summing to 6.6 min.", "r²SCAN relaxation in a fixed cell, 8 runs (cell with vacuum): from 19 s (24 atoms, 15 k-points, 4 steps) to 37 s (36 atoms, 15 k-points, 5 steps) on 16 vCPUs (AMD EPYC), summing to 3.5 min.", "r²SCAN single point, 8 runs: from 18 s (12 atoms, 108 k-points) to 57 s (24 atoms, 24 k-points, cell with vacuum) on 4 vCPUs (AMD EPYC), summing to 3.8 min.", "r²SCAN single point, 7 runs (cell with vacuum): from 13 s (24 atoms, 18 k-points) to 30 s (36 atoms, 24 k-points) on 16 vCPUs (AMD EPYC), summing to 2.4 min.", "r²SCAN single point with band energies, 4 runs (36 atoms, cell with vacuum): from 42 s (24 k-points, bands at 18 k-points) to 57 s (24 k-points, bands at 22 k-points) on 16 vCPUs (AMD EPYC), summing to 3.3 min.", "r²SCAN single point with band energies, 2 runs (12 atoms, bands at 1 k-point): 10 s (54 k-points) and 14 s (72 k-points) on 4 vCPUs (AMD EPYC).", "HSE06 single point with band energies (12 atoms, 54 k-points, bands at 3 k-points): 25 s on 16 vCPUs (AMD EPYC).", "HSE06 single point, 4 runs (24 atoms, cell with vacuum): from 40 s to 73 s (both of those: 8 k-points) on 16 vCPUs (AMD EPYC), summing to 4.0 min.", "Together these used 5.7 vCPU-hours.", "These runs were for 4 cuts of its faces together."]}}